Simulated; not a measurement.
{"formula": "CaTa4O11", "space_group": "P6_322", "property": "the gap in a hybrid made for molecules, with unscreened exchange at long range", "method": {"name": "a long-range corrected hybrid, starting from the crystal as relaxed in r²SCAN", "program": "dft", "settings": {"hybrid": "CAM-B3LYP"}, "run_in": "CAM-B3LYP", "as_run": ["The DFT code calculated the crystal as relaxed in r²SCAN, with no atom moved, in CAM-B3LYP, which has 19% exact exchange at short range and 65% at long range, with parameters fitted to molecules."], "in_general": "CAM-B3LYP (Yanai et al., 2004) and LC-ωPBE (Vydrov and Scuseria, 2006) lack a crystal's screening. Spin–orbit coupling and zero-point motion are left out. Allowing for those, in our tests CAM-B3LYP's gaps were 1 to 3 eV too wide in semiconductors and main-group oxides, and LC-ωPBE's 4 to 5, reaching 5 and 7 with partly filled d shells. CAM-B3LYP was within about 1 eV in alkali halides and alkaline-earth fluorides. The DFT code gives the levels and the moments. Our own scripts find the band edges, taking levels between the k-mesh's points from a like hybrid of shorter range."}, "notes": ["The DFT code calculated the crystal as relaxed in r²SCAN, with no atom moved, in CAM-B3LYP, which has 19% exact exchange at short range and 65% at long range, with parameters fitted to molecules."], "values": {"band_gap_by_CAM-B3LYP_in_eV": 8.26}, "structure": {"cell": {"a": 6.222, "c": 12.287}, "sites": [["Ca", "2c", "1/3", "2/3", 0.25], ["Ta", "2d", "1/3", "2/3", 0.75], ["Ta", "6g", 0.6414, 0, 0], ["O", "4f", "1/3", "2/3", 0.034], ["O", "6g", 0.2457, 0, 0], ["O", "12i", 0.0545, 0.4343, 0.6557]], "relaxed_in": "r²SCAN", "starting_structure": "a measured one from the Crystallography Open Database"}, "notes_on_the_results": {"notes": ["Band gap (CAM-B3LYP): 8.26 eV, indirect, from A to a point near k = (0.32, 0.32, 0.2). The least direct gap is 8.34 eV, at a point near k = (0, 0, 0.25). r²SCAN's own gap is 4.09 eV, and its least direct gap is 4.15 eV. Here k is in the reciprocal axes of the conventional cell."]}, "run_times": {"this_calculation": ["CAM-B3LYP single point (32 atoms, 18 k-points): 53 s on 16 vCPUs (AMD EPYC).", "The DFT code, double-range-separated hybrid single point with band energies (32 atoms, 18 k-points, bands at 4 k-points): 80 s on 16 vCPUs (AMD EPYC).", "Together these used 35 vCPU-minutes."]}}